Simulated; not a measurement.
{"formula": "ZnAlCrS4", "space_group": "Imma", "property": "electronic permittivity and Born charges", "method": {"name": "HSE06 perturbation theory, with the ions held, on the structure from r²SCAN, in its magnetic order", "program": "dft", "known_error": "In our tests of HSE06 on 15 magnetic insulators, beside four in which it gave no value or didn't finish, the electronic permittivity was typically 6% from the measured one, and no crystal's mean error was much over 10%, except in two compounds of Eu, whose values were 20 and 51% too high."}, "notes": ["The indices and the reflectance, at normal incidence, hold well below the gap and above the vibrations, and the polarisability is by Clausius and Mossotti's relation. A single permittivity is a mean over directions, and the single index and the reflectance follow from the mean electronic permittivity. The principal indices are listed lowest first, and the birefringence is their spread.", "Tensors have x along a and y in the plane of a and b, and a Born tensor is that of the atom at its site's listed position, with a row for each direction of the field. An element's sites are numbered in the structure's order.", "The structure's stability wasn't tested in HSE06.", "The remaining notes are on the crystal's structure and ground state.", "r²SCAN can choose the wrong magnetic order, or give one to a crystal that really has none."], "caution": "Some of these results are doubtful; see the notes after them.", "structure": {"cell": {"a": 7.068, "b": 7.078, "c": 10.013}, "sites": [["Zn", "4e", 0, 0.25, 0.6262], ["Al", "4c", 0.25, 0.25, 0.25], ["Cr", "4a", 0, 0, 0], ["S", "8h", 0, 0.0191, 0.2406], ["S", "8i", 0.2317, 0.25, 0.0099]], "relaxed_in": "r²SCAN", "starting_structure": "a calculated one from the Materials Project"}, "values": {"electronic_permittivity": 6.52, "refractive_index": 2.55, "principal_refractive_indices": [2.509, 2.545, 2.603], "birefringence": 0.094, "reflectance_below_the_gap": 0.191, "electronic_polarisability_Å3_per_formula_unit": 19.4, "electronic_permittivity_tensor": [[6.3, 0, 0], [0, 6.78, 0], [0, 0, 6.47]], "born_charges_e": [{"site": "Zn", "mean": 2.29, "tensor": [[2.53, 0, 0], [0, 2.04, 0], [0, 0, 2.3]]}, {"site": "Al", "mean": 3.05, "tensor": [[3.34, 0, 0.91], [0, 2.76, 0], [1.0, 0, 3.04]]}, {"site": "Cr", "mean": 2.11, "tensor": [[1.55, 0, 0], [0, 2.81, 0.5], [0, 0.42, 1.98]]}, {"site": "S1", "mean": -1.93, "tensor": [[-1.65, 0, 0], [0, -2.01, 0.2], [0, 0.32, -2.12]]}, {"site": "S2", "mean": -1.8, "tensor": [[-2.06, 0, 0.24], [0, -1.79, 0], [0.1, 0, -1.54]]}]}, "ground_state": {"method": "r²SCAN", "program": "dft", "energy_above_hull_meV_per_atom": 0, "magnetic_order": "antiferromagnetic"}, "notes_on_the_results": {"notes": ["Those differ slightly, which adds to the error of any difference between the runs, and can by itself fail a check.", "The field's first k-mesh was too coarse, so HSE06's response is from a finer one.", "The remaining notes are on the crystal's structure and ground state.", "Without a U, the gap in r²SCAN of a compound with moments on an open d shell can be several times too narrow."]}, "run_times": {"this_property": ["HSE06 single point (28 atoms, 8 k-points, spin-polarised): 37 s on 16 vCPUs (Intel Xeon).", "HSE06 DFPT permittivity and Born charges with their ground state (28 atoms, 8 k-points, spin-polarised): 33 min on 32 vCPUs (AMD EPYC).", "PBEsol+U single point (28 atoms, 24 k-points, spin-polarised): 19 s on 4 vCPUs (AMD EPYC).", "PBEsol+U single point (28 atoms, 72 k-points, spin-polarised): 15 s on 16 vCPUs (AMD EPYC).", "PBEsol+U single point with band energies, 3 runs (28 atoms, 72 k-points, spin-polarised): from 14 s (bands at 7 k-points) to 25 s (bands at 42 k-points) on 16 vCPUs (AMD EPYC), summing to 56 s.", "PBEsol+U DFPT permittivity and Born charges with their ground state (28 atoms, 8 k-points, spin-polarised): 1.9 min on 16 vCPUs (AMD EPYC).", "PBEsol+U DFPT permittivity and Born charges with their ground state (28 atoms, 36 k-points, further k-points of its own for the field's response, spin-polarised): 65 s on 16 vCPUs (AMD EPYC).", "HSE06 DFPT permittivity and Born charges with their ground state (28 atoms, 32 k-points, further k-points of its own for the field's response, spin-polarised): 14 min on 32 vCPUs (AMD EPYC).", "Together these used 26 vCPU-hours."]}}